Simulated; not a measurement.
{"formula": "Ba4PBr2Cl", "space_group": "P2/m", "property": "relaxed structure and formation energy", "method": {"name": "r²SCAN+rVV10", "program": "dft"}, "notes": ["A learned potential took the relaxation's first steps, and DFT finished it. No distortion of lower symmetry was looked for, except any that an order of spins or orbitals brings, so the crystal may be unstable against one.", "The hull is built from a list of measured and predicted phases of these elements, in the same method. Most of those were relaxed by a learned potential and then loosely by DFT, which in a few left the potential's cell as it was.", "The states at the Fermi level are averaged over about 0.1 eV.", "A label such as Ba1 counts that element's sites, in the structure's order.", "Our list of phases has no other structure of this formula, so none was compared."], "values": {"formation_energy_eV_per_atom": -1.958, "energy_above_hull_meV_per_atom": 29, "cohesive_energy_eV_per_atom": 4.05, "band_gap_eV": 0.0, "states_at_fermi_level_per_eV_per_atom": 0.42, "unenhanced_sommerfeld_coefficient_mJ_per_K2_per_mol_of_atoms": 1.0, "density_g_per_cm3": 4.67, "volume_Å3_per_atom": 34.46, "magnetic_order": "none", "dimensions_of_bonding": 3, "is_polar": false, "nearest_neighbours_Å": {"Ba–P": 3.1, "Ba–Cl": 3.19, "Ba–Br": 3.32}, "neighbours": {"Ba1": "1 P at 3.10 Å, 2 Cl at 3.20 Å and 3 Br (2 at 3.32 and 1 at 3.40 Å) [BaPCl₂Br₃ octahedron, angles 85 to 93°]", "Ba2": "2 P at 3.13 Å, 1 Cl at 3.19 Å and 3 Br (1 at 3.32 and 2 at 3.39 Å) [BaP₂ClBr₃ octahedron, angles 85 to 95°]", "P": "6 Ba (2 at 3.10 and 4 at 3.13 Å)", "Br1": "6 Ba at 3.32 Å", "Br2": "6 Ba (4 at 3.39 and 2 at 3.40 Å)", "Cl": "6 Ba (2 at 3.19 and 4 at 3.20 Å)"}, "lowest_mixture_of_other_formulas": [{"formula": "Ba2PBr", "space_group": "R-3m", "share_of_atoms": 0.5, "formation_energy_eV_per_atom": -1.852, "structure_is_by_analogy": true}, {"formula": "BaBrCl", "space_group": "Pnma", "share_of_atoms": 0.375, "formation_energy_eV_per_atom": -2.83, "structure_is_from": "the Materials Project"}, {"formula": "Ba", "share_of_atoms": 0.125}], "energy_above_that_mixture_meV_per_atom": 29}, "structure": {"cell": {"a": 7.845, "b": 4.599, "c": 8.096, "beta": 109.3}, "sites": [["Ba", "2m", 0.2471, 0, 0.7699], ["Ba", "2n", 0.2344, 0.5, 0.2257], ["P", "1a", 0, 0, 0], ["Br", "1f", 0, 0.5, 0.5], ["Br", "1g", 0.5, 0, 0.5], ["Cl", "1e", 0.5, 0.5, 0]], "relaxed_in": "r²SCAN+rVV10", "before_relaxation": {"source": "a calculated one from the Alexandria database", "space_group": "P2/m", "cell": {"a": 8.022, "b": 4.659, "c": 8.264, "beta": 108.96}, "sites": [["Ba", "2m", 0.2435, 0, 0.7721], ["Ba", "2n", 0.2293, 0.5, 0.2212], ["P", "1a", 0, 0, 0], ["Br", "1f", 0, 0.5, 0.5], ["Br", "1g", 0.5, 0, 0.5], ["Cl", "1e", 0.5, 0.5, 0]]}}, "notes_on_the_results": {"notes": ["Through its 1 P, 3 Br and 2 Cl, Ba1 shares edges with 12 Ba, and corners with 6 Ba (Ba–P/Cl/Br–Ba 180°). Through its 2 P, 3 Br and 1 Cl, Ba2 shares edges with 12 Ba, and corners with 6 Ba (Ba–P/Cl/Br–Ba 180°).", "The formation energy is relative to bcc Ba, black P (measured enthalpies usually start from red P or else from white P, which lies higher), solid Br₂ and Cl₂ molecules.", "No moments survive from a start with parallel spins."], "on_the_method": {"known_error": "On compounds with a large volume per atom in our tests, it missed measured formation enthalpies by 0.06 eV per atom and volumes by 1.7% on average. Its competing phases and elements may have used any of our builds. Put on one zero, their energies agreed within 0.13 meV per atom in nine of ten, but about one magnetic run in fifty ended in another state."}}, "run_times": {"relaxation_and_ground_state": ["The learned potential PET-MAD, first guess at the structure, which DFT may not use (8 atoms): 13 s on 4 vCPUs (AMD EPYC).", "r²SCAN+rVV10 single point, 2 runs (8 atoms): 16 s (120 k-points, light settings) and 23 s (32 k-points, spin-polarised) on 4 vCPUs (Intel Xeon).", "r²SCAN+rVV10 single point, 2 runs (8 atoms): 12 s (120 k-points, spin-polarised, light settings) and 15 s (336 k-points) on 16 vCPUs (Intel Xeon).", "r²SCAN+rVV10 relaxation (8 atoms, 140 k-points, 6 steps): 7 s on 16 vCPUs (AMD EPYC).", "r²SCAN+rVV10 single point with band energies (8 atoms, 168 k-points, bands at 252 k-points): 13 s on 16 vCPUs (Intel Xeon).", "Together these used 16 vCPU-minutes."]}}